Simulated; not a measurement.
{"formula": "LaS2", "space_group": "P2_1/c", "property": "Seebeck coefficient against doping and temperature", "of": {"carriers": "holes"}, "method": {"name": "Boltzmann equation at a constant relaxation time, on r²SCAN's bands with spin–orbit coupling", "program": "The DFT code and BoltzTraP2 26.3.1", "known_error": "In our tests on 18 doped crystals with gaps under 1 eV in r²SCAN, it missed 76 measured coefficients by 24 μV/K in the median, and nine in ten by under 100. Our checks add no k-points between the lines that a note describes, so a value can occasionally be off by several times what they show, above all where many bands cross near an edge, as in a supercell."}, "notes": ["Each mass is that of one parabolic band with as many holes and the same conductivity or Seebeck coefficient. Those are of the holes alone, and count the undoped crystal's own among them.", "While one sign of carrier conducts, the coefficient depends on how the relaxation time changes with energy, and not on its length. The second set of values has scattering in proportion to the density of states, which in doped crystals missed measurements by more, nearly always falling short, and sometimes had the wrong sign.", "The highest power factor is sought among the dopings of 10¹⁷ to 10²¹ per cm³ that give the coefficient the carriers' own sign, and leave the Fermi level within 0.5 eV of the gap.", "Doping only moves the Fermi level in the static crystal's bands, which is crude at 10²¹ per cm³. Phonon drag and polarons are left out, and whether the crystal can be so doped or so heated isn't calculated."], "caution": "Some of these results are doubtful; see the notes after them.", "structure": {"cell": {"a": 8.215, "b": 4.15, "c": 8.227, "beta": 90.09}, "sites": [["La", "4e", 0.2232, 0.2081, 0.3695], ["S", "4e", 0.1347, 0.7351, 0.1261], ["S", "4e", 0.4973, 0.65, 0.3954]], "relaxed_in": "r²SCAN", "starting_structure": "a calculated one from the Materials Project"}, "values": {"net_doping_per_cm3": [1e+18, 1e+19, 1e+20, 1e+21], "seebeck_coefficient_microvolt_per_K": {"300 K": [587, 389, 198, 40], "600 K": [657, 459, 262, 76], "900 K": [561, 492, 296, 102]}, "seebeck_coefficient_with_scattering_by_density_of_states_microvolt_per_K": {"300 K": [536, 341, 167, 35], "600 K": [631, 435, 242, 64], "900 K": [99, 463, 277, 84]}, "seebeck_coefficient_by_axis_microvolt_per_K": {"best conducting": {"300 K": [null, null, 200, 38], "600 K": [657, 459, 261, 72], "900 K": [599, 490, 292, 95]}, "second": {"300 K": [null, null, null, 43], "600 K": [660, 462, 265, 81], "900 K": [569, 498, 302, 111]}, "third": {"300 K": [null, null, null, null], "600 K": [null, null, null, null], "900 K": [null, null, null, null]}}, "conductivity_over_relaxation_time_1e18_per_ohm_m_s": {"300 K": [0.047, 0.47, 4.7, 44], "600 K": [0.046, 0.46, 4.6, 42], "900 K": [0.052, 0.44, 4.4, 40]}, "conductivity_over_relaxation_time_by_axis_1e18_per_ohm_m_s": {"best conducting": {"300 K": [null, null, 8.6, 80], "600 K": [0.084, 0.84, 8.4, 76], "900 K": [0.091, 0.8, 7.9, 70]}, "second": {"300 K": [null, null, null, 51], "600 K": [0.052, 0.52, 5.2, 50], "900 K": [0.06, 0.51, 5.0, 48]}, "third": {"300 K": [null, null, null, null], "600 K": [null, null, null, null], "900 K": [null, null, null, null]}}, "undoped_seebeck_coefficient_microvolt_per_K": {"600 K": -52, "900 K": -29}, "undoped_seebeck_coefficient_with_scattering_by_density_of_states_microvolt_per_K": {"600 K": -696, "900 K": -468}, "undoped_seebeck_coefficient_by_axis_microvolt_per_K": {"best conducting": {"600 K": null, "900 K": null}, "second": {"600 K": null, "900 K": null}, "third": {"600 K": null, "900 K": null}}, "undoped_conductivity_over_relaxation_time_1e18_per_ohm_m_s": {"600 K": 0.00083, "900 K": 0.03}, "undoped_conductivity_over_relaxation_time_by_axis_1e18_per_ohm_m_s": {"best conducting": {"600 K": 0.0012, "900 K": 0.043}, "second": {"600 K": 0.00093, "900 K": 0.033}, "third": {"600 K": 0.00035, "900 K": 0.012}}, "undoped_carriers_of_each_sign_per_cm3": {"600 K": 7700000000000000.0, "900 K": 2.8e+17}, "fermi_level_below_the_valence_band_top_eV": {"300 K": [-0.1, -0.04, 0.03, 0.2], "600 K": [-0.27, -0.15, -0.02, 0.19], "900 K": [-0.44, -0.27, -0.08, 0.18]}, "conductivity_mass_in_electron_masses": {"300 K": [0.6, 0.6, 0.6, 0.64], "600 K": [0.61, 0.61, 0.61, 0.67], "900 K": [0.64, 0.64, 0.64, 0.71]}, "seebeck_mass_in_electron_masses": {"300 K": [2.1, 2.1, 2.0, 1.3], "600 K": [1.8, 1.8, 1.7, 1.3], "900 K": [1.6, 1.6, 1.5, 1.2]}, "highest_power_factor_over_relaxation_time_1e10_W_per_m_K2_s": {"300 K": 20, "600 K": 39, "900 K": 54}, "doping_at_that_power_factor_per_cm3": {"300 K": 2e+20, "600 K": 3e+20, "900 K": 4e+20}, "seebeck_coefficient_at_that_power_factor_microvolt_per_K": {"300 K": 151, "600 K": 168, "900 K": 175}, "gap_of_these_bands_eV": 0.93}, "ground_state": {"method": "r²SCAN", "program": "dft", "energy_above_hull_meV_per_atom": 0, "magnetic_order": "none"}, "notes_on_the_results": {"notes": ["The undoped crystal's own electrons and holes change the coefficient by 10 μV/K or more up to 10¹⁸ per cm³ at 900 K, and the second set's often at heavier doping and lower temperature too. Those values hang on the gap, and on giving electrons and holes the same relaxation time. r²SCAN usually makes a gap too narrow. HSE06 gives these bands a gap of 1.33 eV.", "The bands have a gap of 0.93 eV, against a gap of 0.94 eV without spin–orbit coupling. r²SCAN puts empty f bands too low and filled ones too high, so these results would be unreliable if the narrow f bands of La lay near a band edge, which this calculation doesn't tell.", "Within 0.3 eV of their top, the valence bands have maxima at the zone-boundary point k = (0.5, 0.5, −0.5) (one valley, shared by 2 bands). Here k is in the reciprocal axes of the conventional cell. Valleys with a barrier of under 15 meV between them count as one. Where two bands cross, the interpolation can make the crossing look like a valley.", "The sums count the calculated bands' states within 1.2 eV of the band edges, with BoltzTraP2's limit on the Fermi function's argument (fd._FD_XMAX) set to 60. For the second set, our script finds the mean squared velocity at each energy in bins of 0.005 meV, on up to eight randomly shifted k-meshes.", "BoltzTraP2 interpolated the bands from 1,205 k-points that symmetry leaves distinct, and misses further points near the edges by about 2 meV. The crystal's lattice planes lie up to 8.2 Å apart, so each k-point near a band edge was put on a line of 12 across the zone, at right angles to those planes. As a check, the sums were repeated with lines of half as many, and with a Fourier series that is smoother from one line to the next, each time with other random shifts. That changes the given tables of Seebeck coefficients and conductivities by 5% or less, with a coefficient's size taken as at least 86 μV/K and at most 500. Any that it changes by over 5%, or doesn't give, is null, as is an axis's coefficient wherever its conductivity is. So is any mass or power factor that rests on one, or itself changes by over 10%, or whose best doping isn't settled.", "The undoped values hang on the gap, and the coefficient above all on the assumption that electrons and holes have the same relaxation time. At 600 K they hold only for a perfect crystal, since a real one's defects can outnumber so few carriers. At 300 K so few carriers cross the gap that they aren't given.", "The values without an axis are for grains of all orientations side by side. In so low a symmetry the axes are the conductivity's principal ones, which are found anew at each doping and temperature. It can conduct under 5% as well along the third as it does at best, so the coefficient there is of little use, and a few carriers of the other sign can set it.", "The remaining notes are on the crystal's structure and ground state.", "At its size, the gap in r²SCAN is typically 20 to 40% too narrow, by our tests, and can be under half the real one."]}, "run_times": {"this_property": ["r²SCAN+SOC single point with band energies, 6 runs (12 atoms, 72 k-points): from 32 s (bands at 48 k-points) to 3.3 min (bands at 248 k-points) on 16 vCPUs, summing to 11 min.", "BoltzTraP2, band interpolation and Boltzmann transport, 3 runs (12 atoms, 6 bands): from 8 s to 11 s (both of those: 1,205 irreducible k-points) on 4 vCPUs (Intel Xeon), summing to 28 s.", "BoltzTraP2, band interpolation and search for valleys (12 atoms, 6 bands, 466 irreducible k-points): 3 s on 4 vCPUs (Intel Xeon).", "Together these used 3.0 vCPU-hours."]}}